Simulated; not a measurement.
{"formula": "GeSeS", "space_group": "P2_1/c", "property": "dielectric response", "method": {"name": "r²SCAN perturbation theory for the field, and r²SCAN+rVV10 finite displacements for the vibrations, at 0 K", "program": "dft", "known_error": "In our tests against measurements, in r²SCAN, electronic permittivities of main-group and closed-shell compounds were typically 4% too high (65 crystals), and static ones under 20 were 4% off (85, mostly measured at room temperature)."}, "notes": ["The indices and the reflectance, at normal incidence, hold well below the gap and above the vibrations, and the polarisability is by Clausius and Mossotti's relation. A single permittivity is a mean over directions, and the single index and the reflectance follow from the mean electronic permittivity. The principal indices are listed lowest first, and the birefringence is their spread.", "Tensors have x along a and y in the plane of a and b, and a Born tensor is that of the atom at its site's listed position, with a row for each direction of the field.", "The listed frequencies are harmonic, at Γ and transverse, with each degenerate set given once. Stability away from Γ wasn't calculated.", "The remaining notes are on the crystal's structure and ground state.", "The gap in r²SCAN+rVV10 is typically 20 to 30% too narrow, by our tests."], "values": {"static_permittivity": 7.36, "electronic_permittivity": 5.71, "ionic_permittivity": 1.65, "refractive_index": 2.39, "principal_refractive_indices": [2.266, 2.433, 2.468], "birefringence": 0.202, "reflectance_below_the_gap": 0.168, "electronic_polarisability_Å3_per_formula_unit": 11.3, "static_permittivity_tensor": [[5.76, 0, -0.15], [0, 8.19, 0], [-0.15, 0, 8.14]], "electronic_permittivity_tensor": [[5.14, 0, 0.06], [0, 5.92, 0], [0.06, 0, 6.09]], "born_charges_e": [{"site": "Ge", "mean": 2.52, "tensor": [[1.66, 0.44, 0.11], [0.79, 2.96, 1.0], [0.04, -0.66, 2.93]]}, {"site": "Se", "mean": -0.96, "tensor": [[-0.84, 0.13, -0.2], [0.32, -1.29, 0.26], [-0.17, -0.08, -0.75]]}, {"site": "S", "mean": -1.55, "tensor": [[-0.82, 0.33, 0.09], [0.26, -1.67, -0.63], [0.13, -0.68, -2.17]]}], "infrared_active_frequencies_cm-1": [62, 77, 77, 119, 126, 142, 175, 223, 230, 300, 308, 367, 370, 372, 396], "permittivity_that_each_adds": [0.01, 0.03, 0.07, 0.07, 0.13, 0.19, 0.0, 0.28, 0.02, 0.01, 0.04, 0.43, 0.28, 0.07, 0.0], "other_optical_frequencies_cm-1": [55, 64, 76, 82, 90, 132, 146, 151, 157, 189, 241, 241, 252, 262, 366, 381, 393, 400], "highest_polar_longitudinal_frequency_cm-1": 405}, "structure": {"cell": {"a": 6.207, "b": 8.434, "c": 5.989, "beta": 99.86}, "sites": [["Ge", "4e", 0.1269, 0.1388, 0.1275], ["Se", "4e", 0.2529, 0.6076, 0.5073], ["S", "4e", 0.2533, 0.1385, 0.4985]], "relaxed_in": "r²SCAN+rVV10", "starting_structure": "a calculated one, made by putting other elements into a structure from the Materials Project or the Crystallography Open Database and relaxing it with the learned potential PET-OMat"}, "ground_state": {"method": "r²SCAN+rVV10", "program": "dft", "energy_above_hull_meV_per_atom": 7, "magnetic_order": "none"}, "notes_on_the_results": {"notes": ["Light that passes straight through the layers has indices of 2.433 and 2.456, which differ by 0.023.", "For a field straight across the layers the static permittivity is 5.78. Of the 1.65 that the ions add to the mean permittivity, 0.43 comes from the vibration at 367 cm⁻¹ (kinetic energy 68% S and 31% Ge), 0.28 from that at 370 cm⁻¹ (77% S and 22% Ge) and 0.28 from that at 223 cm⁻¹ (48% Se and 45% Ge). The lowest vibration that adds 0.1 or more is at 126 cm⁻¹ (88% S), and adds 0.13. The polar vibrations' mean frequency, weighted by what each adds and taken over inverse squares, is 186 cm⁻¹. That leaves out those under 77 cm⁻¹, which together add only 0.04.", "The lowest optical vibration's kinetic energy is 39% Ge, 37% Se and 24% S, and the highest one's 71% S and 27% Ge.", "The structure's symmetry forbids piezoelectricity."]}, "run_times": {"this_property": ["r²SCAN+rVV10 finite-difference Γ-point phonons with their ground state (12 atoms, 60 k-points): 95 s on 16 vCPUs (AMD EPYC).", "r²SCAN DFPT permittivity and Born charges with their ground state (12 atoms, 60 k-points, 60-point k-mesh for the density and further k-points of its own for the field's response): 31 s on 16 vCPUs (AMD EPYC).", "Together these used 34 vCPU-minutes."]}}